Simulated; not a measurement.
{"formula": "CaLaAgTe2Se", "space_group": "Cmcm", "property": "relaxed structure and formation energy", "method": {"name": "r²SCAN+rVV10", "program": "dft"}, "notes": ["A learned potential took the relaxation's first steps, and DFT finished it. No distortion of lower symmetry was looked for, except any that an order of spins or orbitals brings, so the crystal may be unstable against one.", "The values with spin–orbit coupling rest on a further run, with no atom moved. All the others leave it out.", "The hull is built from a list of measured and predicted phases of these elements, in the same method. Most of those were relaxed by a learned potential and then loosely by DFT, which in a few left the potential's cell as it was.", "In our tests the cohesive energies of 22 transition metals missed by 0.4 eV per atom on average, and a compound carries its elements' errors in proportion.", "Our list of phases has no other structure of this formula, so none was compared.", "r²SCAN+rVV10 puts Cu's and Ag's filled d levels too high, so such a compound's gap is typically 0.6 to 1.1 eV too narrow, and can close.", "With spin–orbit coupling a gap in r²SCAN+rVV10 is usually too narrow, so it needn't be nearer the real one than the gap without."], "structure": {"cell": {"a": 4.375, "b": 14.317, "c": 11.137}, "sites": [["Ag", "4c", 0, 0.4805, 0.25], ["Ca", "4c", 0, 0.7383, 0.25], ["La", "4a", 0, 0, 0], ["Te", "8f", 0, 0.3463, 0.0699], ["Se", "4c", 0, 0.0917, 0.25]], "relaxed_in": "r²SCAN+rVV10", "before_relaxation": {"source": "a calculated one from the Open Quantum Materials Database", "space_group": "Cmcm", "cell": {"a": 4.372, "b": 14.416, "c": 11.143}, "sites": [["Ag", "4c", 0, 0.4791, 0.25], ["Ca", "4c", 0, 0.7378, 0.25], ["La", "4a", 0, 0, 0], ["Te", "8f", 0, 0.3452, 0.0689], ["Se", "4c", 0, 0.0913, 0.25]]}}, "values": {"formation_energy_eV_per_atom": -1.5, "energy_above_hull_meV_per_atom": 99, "cohesive_energy_eV_per_atom": 4.39, "band_gap_eV": 1.2, "gap_is_direct": false, "least_direct_gap_eV": 1.43, "density_g_per_cm3": 5.91, "volume_Å3_per_atom": 29.07, "magnetic_order": "none", "formation_energy_with_spin_orbit_eV_per_atom": -1.496, "band_gap_with_spin_orbit_eV": 1.09, "least_direct_gap_with_spin_orbit_eV": 1.32, "dimensions_of_bonding": 3, "is_polar": false, "nearest_neighbours_Å": {"Ag–Se": 2.71, "Ag–Te": 2.78, "Ca–Se": 3.03, "La–Se": 3.08}, "neighbours": {"Ag": "2 Se at 2.71 Å, 2 Te at 2.78 Å and 4 La at 3.55 Å [AgSe₂Te₂ tetrahedron, angles 92 to 114°]", "Ca": "2 Se at 3.03 Å (92° apart), 6 Te (4 at 3.35 and 2 at 3.76 Å) and 1 Ag at 3.69 Å", "La": "2 Se at 3.08 Å, 4 Te at 3.20 Å and 4 Ag at 3.55 Å [LaSe₂Te₄ octahedron, angles 86 to 94°]", "Te": "1 Ag at 2.78 Å, 2 La at 3.20 Å and 3 Ca (2 at 3.35 and 1 at 3.76 Å)", "Se": "2 Ag at 2.71 Å (108° apart), 2 Ca at 3.03 Å and 2 La at 3.08 Å"}, "lowest_mixture_of_other_formulas": [{"formula": "LaTe2", "space_group": "P4bm", "share_of_atoms": 0.5, "formation_energy_eV_per_atom": -1.642, "structure_is_from": "the Materials Project"}, {"formula": "CaSe", "space_group": "Fm-3m", "share_of_atoms": 0.333, "formation_energy_eV_per_atom": -2.337, "structure_is_from": "the Materials Project"}, {"formula": "Ag", "share_of_atoms": 0.167}], "energy_above_that_mixture_meV_per_atom": 99}, "notes_on_the_results": {"notes": ["Through its 2 Te and 2 Se, Ag shares edges with 3 Ca and 4 La, and corners with 2 Ag (Ag–Se–Ag 108°) and 4 Ca. Through its 6 Te and 2 Se, Ca shares faces with 2 Ca, edges with 3 Ag, 4 Ca and 6 La, and corners with 4 Ag and 4 La. Through its 4 Te and 2 Se, La shares edges with 4 Ag, 6 Ca and 2 La, and corners with 4 Ca and 2 La (La–Se–La 130°).", "The formation energy is relative to fcc Ag, fcc Ca, double hcp La, trigonal Te and trigonal Se.", "No moments survive from a start with parallel spins.", "The band gap is indirect, from Γ to the zone-boundary point k = (0, 1, 0). The least direct gap lies at Γ. Here k is in the reciprocal axes of the conventional cell."], "on_the_method": {"known_error": "On compounds with a large volume per atom in our tests, it missed measured formation enthalpies by 0.06 eV per atom and volumes by 1.7% on average. Its competing phases and elements may have used any of our builds. Put on one zero, their energies agreed within 0.13 meV per atom in nine of ten, but about one magnetic run in fifty ended in another state."}}, "run_times": {"relaxation_and_ground_state": ["The learned potential PET-MAD, first guess at the structure, which DFT may not use (12 atoms): 18 s on 4 vCPUs (AMD EPYC).", "r²SCAN+rVV10 single point, 3 runs (12 atoms): from 12 s (24 k-points) to 22 s (24 k-points, spin-polarised) on 4 vCPUs (AMD EPYC), summing to 54 s.", "r²SCAN+rVV10 relaxation (12 atoms, 24 k-points, 6 steps): 19 s on 4 vCPUs (AMD EPYC).", "r²SCAN+rVV10 single point with band energies (12 atoms, 24 k-points, bands at 52 k-points): 10 s on 16 vCPUs (AMD EPYC).", "r²SCAN+rVV10 single point with band energies (12 atoms, 24 k-points, bands at 8 k-points): 13 s on 4 vCPUs (AMD EPYC).", "r²SCAN+rVV10+SOC single point with band energies, 2 runs (12 atoms, 24 k-points): 10 s (bands at 9 k-points) and 14 s (with a search for the band edges over many further k-points) on 16 vCPUs (AMD EPYC).", "Together these used 16 vCPU-minutes."]}}